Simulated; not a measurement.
{"formula": "Mg2ZnIn3", "space_group": "Cm", "property": "orbital make-up of the electronic states", "method": {"name": "r²SCAN, with Löwdin's projections of the states", "program": "our DFT code", "known_error": "In our tests on 61 crystals, our DFT code and VASP agreed within 0.05 eV on a centre and 1 point on a share nine times in ten, but another choice of orbitals often changes a share by 10 to 60% of itself, and typically moves a centre by 0.1 eV, or by 0.3 for an early metal's d and 0.7 for a metal's p."}, "notes": ["Our DFT code projects the states on free atoms' orbitals, made orthogonal by Löwdin's method, and our own script averages over energy, so counts and shares are approximate.", "A shell's centre is the mean energy of the middle 80% of its filled states, over all its element's atoms, and its marks are the means around their 10% and 90% points. Its count includes its share of the bonds, so a formally empty shell has one too.", "In our tests against measurement (in arXiv:1505.05245 and arXiv:2007.11150), r²SCAN put the d states of Zn and Cd 1.6 to 3.2 eV too high.", "Energies are from the Fermi level, and states are counted down to −17 eV. A shell may have gaps between its marks, so its centre is a mean and needn't be a level. Weight in a distant band can pull a mark far out, and the centre too.", "Densities of states are of both spins, and are converged to about 5%, except beside narrow peaks and in dips. Those at the Fermi level are averaged over about 0.1 eV, so beside a steep edge they take in its tail.", "The rest of the states lies in shells that aren't named, such as most elements' outer s, or in no orbital, as between the atoms. Most metals' empty p shells aren't projected on, so their neighbours' counts and shares take in part of that weight.", "These states are calculated without spin–orbit coupling, which would split In 5p."], "caution": "The crystal's structure or ground state is in some doubt; see the notes after the results.", "structure": {"cell": {"a": 10.538, "b": 4.473, "c": 6.409, "beta": 117.56}, "sites": [["Mg", "2a", 0, 0, 0], ["Mg", "2a", 0.048, 0, 0.5479], ["Zn", "2a", 0.3815, 0, 0.6498], ["In", "2a", 0.375, 0, 0.1808], ["In", "2a", 0.677, 0, 0.9217], ["In", "2a", 0.7158, 0, 0.4414]], "relaxed_in": "r²SCAN", "starting_structure": "a guess, made by putting other elements into a structure that a learned potential had relaxed, and scaling its cell"}, "values": {"filled_shells": {"Zn 3d": {"electrons_per_atom": 10.0, "centre_eV": -7.69, "lower_mark_eV": -7.8, "upper_mark_eV": -7.6}, "In 5s": {"electrons_per_atom": 1.4, "centre_eV": -5.4, "lower_mark_eV": -8.6, "upper_mark_eV": -1.4}, "In 5p": {"electrons_per_atom": 2.6, "centre_eV": -3.19, "lower_mark_eV": -7.2, "upper_mark_eV": -0.6}}, "states_at_the_fermi_level_per_eV_per_atom": 0.34, "mean_states_per_eV_per_atom_in_ranges_from_the_fermi_level": {"−1.5 to 0 eV": 0.37, "−0.3 to 0 eV": 0.35, "0 to 0.3 eV": 0.36, "0 to 1.5 eV": 0.39}, "shares_at_the_fermi_level_percent": {"In 5p": 58, "In 5s": 14, "the rest": 28}, "states_at_the_fermi_level_per_eV_per_atom_of_its_element": {"Zn 3d": 0.008, "In 5s": 0.097, "In 5p": 0.4}}, "ground_state": {"method": "r²SCAN", "program": "our DFT code", "energy_above_hull_meV_per_atom": 84, "magnetic_order": "none"}, "notes_on_the_results": {"notes": ["Within 1.5 eV of the Fermi level the density of states, per eV and atom and averaged over about 0.1 eV, is highest (0.42) at +1.40 eV. Within 1.5 eV of the Fermi level it is lowest (0.34) at the Fermi level.", "The remaining notes are on the crystal's structure and ground state.", "The crystal's relaxation moved far from the starting structure."]}, "run_times": {"this_property": ["Our DFT code, r²SCAN single point with density of states (6 atoms, 486 k-points, 3,072-point k-mesh for the density of states): 43 s on 16 vCPUs (AMD EPYC)."]}}